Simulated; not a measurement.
{"formula": "Mn3TeO6", "space_group": "R-3", "property": "lattice thermal conductivity", "of": {"temperature_K": 300}, "method": {"name": "the phonons' Boltzmann equation with three-phonon, four-phonon and isotope scattering but none by spins, and wave-like tunnelling between branches, on forces from r²SCAN+U", "program": "The DFT code, phono3py 4.13 and FourPhonon 1.3, with our own scripts for the force constants", "known_error": "In our test of r²SCAN near 300 K on 44 crystals that are bonded in three dimensions, it lay typically 13% above single crystals' measured values and 50% above polycrystals', and one in ten was off by a factor of 2. None of those was a metal or a magnet, or held hydrogen."}, "notes": ["The conductivity is a mean over directions, for the perfect lattice as it is at 0 K, whether or not that survives to this temperature.", "The force constants were fitted to the forces in 36 randomly displaced supercells, with Born charges found by perturbation theory with PBEsol+U, on the crystal as relaxed in that, with a U of 3.9 eV on Mn.", "The strongest bonds set the cubic forces' share, which says little of a loosely held atom.", "The carriers' medians are weighted by the heat that each mode carries, and that of the free path needn't be the product of the other two. These medians follow whichever modes still carry the heat, so more scattering can raise them.", "Branches are counted from the lowest at each wavevector.", "The phonons' mesh has 375 wavevectors, and a listed mode's share of the heat is that of all its equivalent wavevectors together. The modes nearest Γ also stand for the longer waves that the mesh misses, so their shares, and those of the lowest frequencies, depend on the mesh.", "Tunnelling between branches is in the conductivity, and is left out of the shares of the heat and of the medians.", "An element's sites are numbered in the order in which the structure lists them.", "The heat capacity and the diffusivity too are the vibrations' alone.", "Wavevectors q are in the reciprocal axes of the conventional cell.", "The values leave out spin–orbit coupling.", "The remaining notes are on the crystal's structure and ground state.", "In our tests on oxides of divalent Mn or Ni, the gap in r²SCAN with a U was mostly too narrow, by up to 1.8 eV.", "r²SCAN+U can choose the wrong magnetic order, or give one to a crystal that really has none."], "structure": {"cell": {"a": 8.885, "c": 10.714}, "sites": [["Mn", "18f", 0.0382, 0.264, 0.2134], ["Te", "3a", 0, 0, 0], ["Te", "3b", 0, 0, 0.5], ["O", "18f", 0.0265, 0.1831, 0.889], ["O", "18f", 0.0318, 0.1974, 0.403]], "relaxed_in": "r²SCAN+U (U = 1.7 eV on Mn)", "starting_structure": "a measured one from the Crystallography Open Database"}, "values": {"conductivity_W_per_m_K": 3.7, "conductivity_by_axis_W_per_m_K": {"a": 3.8, "b": 3.8, "c": 3.6}, "isotopically_pure_conductivity_W_per_m_K": 3.8, "conductivity_in_100_nm_grains_W_per_m_K": 2.8, "conductivity_by_axis_within_one_100_nm_grain_W_per_m_K": {"a": 2.9, "b": 2.9, "c": 2.7}, "frequency_below_which_heat_is_carried_in_100_nm_grains_cm-1": {"50%": 67, "90%": 169}, "percent_of_heat_by_the_lowest_three_branches_in_100_nm_grains": 76, "lattice_thermal_diffusivity_mm2_per_s": 1.4, "isochoric_heat_capacity_MJ_per_m3_K": 2.67, "heat_carriers": {"median_free_path_nm": 32, "median_speed_km_per_s": 3.0, "median_lifetime_ps": 8.4, "percent_of_heat_capacity_that_carries_half_the_heat": 0.69}, "frequency_below_which_heat_is_carried_cm-1": {"50%": 62, "90%": 139}, "percent_of_heat_by_frequency_cm-1": {"0 to 25": 6, "25 to 50": 26, "50 to 75": 35, "75 to 100": 15, "100 to 125": 6, "125 to 150": 3, "150 to 175": 2, "175 to 200": 1, "200 to 225": 1, "over 225": 4}, "percent_of_heat_by_branch": {"1": 24, "2": 36, "3": 22, "4": 4, "5": 2, "6": 1, "7 to 60": 11}, "modes_that_carry_the_most_heat": [{"branch": 2, "at": "q = (1/5, 0, 0)", "equivalent_wavevectors": 6, "frequency_cm-1": 31, "speed_km_per_s": 3.5, "lifetime_ps": 38, "percent_of_heat": 7.8}, {"branch": 3, "at": "q = (1/5, 0, 0)", "equivalent_wavevectors": 6, "frequency_cm-1": 54, "speed_km_per_s": 6.0, "lifetime_ps": 10, "percent_of_heat": 6.0}, {"branch": 3, "at": "q = (0, 1/5, 1/5)", "equivalent_wavevectors": 6, "frequency_cm-1": 65, "speed_km_per_s": 5.9, "lifetime_ps": 8.8, "percent_of_heat": 4.0}, {"branch": 1, "at": "q = (1/5, 0, 1/5)", "equivalent_wavevectors": 6, "frequency_cm-1": 32, "speed_km_per_s": 3.0, "lifetime_ps": 25, "percent_of_heat": 3.0}, {"branch": 3, "at": "q = (1/5, 0, 1/5)", "equivalent_wavevectors": 6, "frequency_cm-1": 65, "speed_km_per_s": 5.8, "lifetime_ps": 6.3, "percent_of_heat": 2.8}, {"branch": 2, "at": "q = (1/5, 0, 1/5)", "equivalent_wavevectors": 6, "frequency_cm-1": 34, "speed_km_per_s": 3.5, "lifetime_ps": 17, "percent_of_heat": 2.8}, {"branch": 1, "at": "q = (0, 0, 1/5)", "equivalent_wavevectors": 2, "frequency_cm-1": 20, "speed_km_per_s": 3.2, "lifetime_ps": 56, "percent_of_heat": 2.2}, {"branch": 2, "at": "q = (0, 0, 1/5)", "equivalent_wavevectors": 2, "frequency_cm-1": 20, "speed_km_per_s": 3.2, "lifetime_ps": 56, "percent_of_heat": 2.2}], "heat_capacity_weighted_anharmonic_linewidth_percent_of_frequency": 3.2, "cubic_forces_at_classical_thermal_displacements_percent_of_harmonic": 15, "four_phonon_percent_of_heat_carrying_phonons_scattering": 8, "tunnelling_percent_of_conductivity": 13}, "ground_state": {"method": "r²SCAN+U", "program": "dft", "energy_above_hull_meV_per_atom": 9, "magnetic_order": "antiferromagnetic"}, "notes_on_the_results": {"notes": ["The forces are those of the antiferromagnetic state that was calculated, at 0 K. Its spins then have less symmetry than the crystal, so the fit averages the force constants over their domains, and misses the harmonic forces by 0.5%. Heat that the spins carry is left out, and so is their scattering of phonons. That scattering would lower the lattice's part, above all where the spins are disordered. In our test at 300 K, MnF₂, MnO and MnTe, and NiO and Fe₂O₃ with a U, came out at 0.7 to 1.4 times their measured conductivities, but Cr₂O₃ at 3.4 times.", "The conductivity would be 8% higher without four-phonon scattering, and 1% lower in the relaxation-time approximation.", "Our own correction for the longest sound waves, which phono3py's mesh samples poorly, gives 14% of the conductivity.", "The grains' walls are taken to scatter every phonon. The conductivity in grains includes 0.48 W/(m K) of tunnelling, which was calculated again with the walls' scattering added to the modes' widths. The values by axis within one grain include tunnelling.", "Tunnelling isn't calculated again for the mean values without four-phonon scattering and with one isotope of each element, but is held at 0.48 W/(m K).", "By the fitted force constants, the lowest optical mode at Γ is 117 cm⁻¹, with 47% of its kinetic energy on Mn, 39% on Te (23% on Te1 and 16% on Te2) and 14% on O; and the lowest mode of the waves that double the cell, at q = (1/2, 0, 1/2), is 73 cm⁻¹, with 50% of its kinetic energy on Mn, 31% on Te (31% on Te2) and 19% on O (15% on O2). A mode can be low because its atoms are heavy, so these shares needn't show which atom is held most loosely.", "A separate calculation of its harmonic spectrum, by frozen waves, found no imaginary mode at its own wavevectors."]}, "run_times": {"this_property": ["Drawing of randomly displaced supercells: 3 s on 4 vCPUs (Intel Xeon).", "r²SCAN+U single point, 40 runs (spin-polarised): from 62 s (160 atoms, 3 k-points) to 4.8 min (200 atoms, 8 k-points) on 16 vCPUs (AMD EPYC), summing to 84 min.", "PBEsol+U single point (40 atoms, 18 k-points, spin-polarised): 21 s on 4 vCPUs (AMD EPYC).", "PBEsol+U single point (40 atoms, 72 k-points, spin-polarised): 4 s on one H100 GPU.", "PBEsol+U relaxation (40 atoms, 18 k-points, spin-polarised, 5 steps): 35 s on 4 vCPUs (AMD EPYC).", "PBEsol+U single point with band energies (40 atoms, 72 k-points, bands at 68 k-points, spin-polarised): 48 s on 16 vCPUs (AMD EPYC).", "PBEsol+U single point with band energies (40 atoms, 72 k-points, bands at 8 k-points, spin-polarised): 2.9 min on 4 vCPUs (Intel Xeon Platinum 8259CL).", "PBEsol+U DFPT permittivity and Born charges with their ground state (40 atoms, 50 k-points, 72-point k-mesh for the field's response in a reduced basis, spin-polarised): 16 min on 32 vCPUs (AMD EPYC).", "phono3py and FourPhonon, phonon Boltzmann transport with three-phonon scattering and randomly sampled four-phonon processes, after a fit of force constants to given forces (20 atoms, 375 three-phonon q-points): 7.8 min on 16 vCPUs (AMD EPYC).", "Together these used 33 vCPU-hours and 4 s of an H100."]}}